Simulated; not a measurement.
{"formula": "Cu6NbVSe8", "space_group": "P-42m", "property": "band gap", "method": {"name": "HSE06, without phonons or spin–orbit coupling, but for the values that name the coupling", "program": "dft", "known_error": "In our tests on nine compounds of Cu with an early transition metal, HSE06 was usually too wide, by 0.3 eV on average, and in two such oxides of Ag it was within 0.25."}, "notes": ["Whether the gap is direct is left open, since the calculated cell is nearly 8 copies of a smaller one, whose bands it folds together."], "values": {"band_gap_eV": 1.81, "gap_type": null, "least_direct_gap_eV": null, "band_gap_with_spin_orbit_eV": 1.8}, "structure": {"cell": {"a": 5.624, "c": 11.238}, "sites": [["Cu", "2e", 0.5, 0, 0], ["Cu", "2f", 0.5, 0, 0.5], ["Cu", "2g", 0, 0, 0.2523], ["Nb", "1a", 0, 0, 0], ["V", "1c", 0, 0, 0.5], ["Se", "4n", 0.2414, 0.2414, 0.38], ["Se", "4n", 0.2509, 0.2509, 0.8738]], "relaxed_in": "r²SCAN", "starting_structure": "a calculated one from the Materials Project"}, "ground_state": {"method": "r²SCAN", "program": "dft", "energy_above_hull_meV_per_atom": 0, "band_gap_eV": 1.06, "magnetic_order": "none"}, "notes_on_the_results": {"notes": ["The gap with spin–orbit coupling is HSE06's, less the 0.01 eV that the coupling takes from the gap in r²SCAN on this structure."]}, "run_times": {"this_property": ["HSE06 single point with band energies (16 atoms, 75 k-points, bands at 6 k-points): 1.7 min on 16 vCPUs (AMD EPYC).", "r²SCAN+SOC single point with band energies (16 atoms, 32 k-points, with a search for the band edges over many further k-points): 94 s on 16 vCPUs (AMD EPYC).", "Together these used 52 vCPU-minutes.", "Of these, the runs added for a study of the band edges with spin–orbit coupling (methods run: r²SCAN+SOC) used 25 vCPU-minutes.", "A calculation may also rest on runs that weren't added for it."]}}